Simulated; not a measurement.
{"material": "amorphous Al₀.₉Ga₀.₁O₁.₀₉N₀.₂₇ on GaN", "family": "amorphous insulators on GaN and silicon carbide", "design": {"channel": "GaN", "host": "Al", "guest": "Ga", "share": 0.1, "nitrogen": 0.2}, "what": "one periodic stack of amorphous Al₀.₉Ga₀.₁O₁.₀₉N₀.₂₇ and GaN(0001), with two interfaces", "formula": "Al51Ga126H18N137O69", "method": "Quenched from the melt with the learned potential PET-MAD, and partly relaxed in r²SCAN with the channel's inner planes held. The barriers use this stack's line-up, HSE06 edges for the channel, and dielectric-dependent PBE0 edges for the vibrating glass. The channel is two mirrored halves, whose backs are capped with hydrogen and face each other across a gap.", "check_against_measurements": {"summary": "Barriers for holes were compared with 18 photoemission values from three groups, mostly of simple oxides on GaN. A change of insulator within one group's values was 0.63 eV off, against 1.03 eV for predicting no change, but among the metal oxides alone it was hardly better than predicting no change. Barriers for electrons failed the same check (1.6 eV off, no better than no change), and oxynitrides, the interface's own dipole and the other properties are unchecked.", "properties": {"barrier for holes": {"bar": "missed, with an error in a change of 0.63 eV, where 0.5 was allowed and predicting no change gives 1.03", "least_change_taken_as_resolved": "0.65 eV"}}, "failed": {"barrier for electrons": "an error in a change of 1.63 eV, against a bar of 0.50 and 1.60 for predicting no change"}}, "known_limit": "Against 12 measured cases on GaN and SiC, ten of this method's conduction edges were within about 0.8 eV, as often high as low. MgO's was about 3 eV too low, and that of an oxide of Al and Ti 1.5 eV too high. So a change in the barrier for electrons between insulators was no better than predicting none.", "caveats": ["By our own rule, a cell is partly crystallised if its cations' strongest Bragg peak is over half a perfect crystal's. Glassy ones have 0.15 to 0.4 of it, and some lie between.", "The hybrid's gaps of these glasses can miss those of real films by about 2 eV either way. Silica's is 9.9 eV against a measured 8.9 (Afanas'ev and Stesmans, 2000), and MgO's barriers on GaN are 2.3 eV for holes and 0.1 for electrons, against a measured 1.2 and 2.8 (Supardan and colleagues, 2019)."], "against_photoemission": "This very pair wasn't compared. In the check's Al₂O₃ on GaN, the insulator's conduction edge over the channel's valence edge is 0.13 eV above the median of 3 series of measurements (whose values span 0.8 eV), and the barrier for holes is within 0.1 eV of the median of 2 series of measurements (whose values span 0.8 eV). Nitrogen moves the valence edge, and this design may miss by another amount.", "quench_ps": 13.8, "partly_crystallised": false, "strongest_bragg_peak_of_the_cations": 0.193, "barriers_ev": {"electrons": 2.03, "holes": 0.564}, "r2scan_gap_at_one_k_point_ev": 0.919, "largest_force_left_ev_angstrom": 0.031, "structure_from_learned_potential": {"lattice_angstrom": [[9.567, 5.524, 0.0], [-9.567, 5.524, 0.0], [0.0, 0.0, 45.887]], "sites_fractional": [["Ga", 0.9955, 0.4976, 0.611], ["Ga", 0.1748, 0.8406, 0.6132], ["Ga", 0.0035, 0.001, 0.6089], ["Ga", 0.1657, 0.3387, 0.6113], ["Ga", 0.3338, 0.6726, 0.6149], ["Ga", 0.3327, 0.1677, 0.6082], ["Ga", 0.5027, 0.5043, 0.608], ["Ga", 0.6708, 0.8354, 0.6101], ["Ga", 0.5048, 0.0017, 0.6117], ["Ga", 0.665, 0.3305, 0.6109], ["Ga", 0.8371, 0.6673, 0.6111], ["Ga", 0.8388, 0.1654, 0.6104], ["N", 0.1653, 0.6672, 0.5992], ["N", 0.3414, 0.0051, 0.5965], ["N", 0.1668, 0.172, 0.5967], ["N", 0.3349, 0.506, 0.5983], ["N", 0.5005, 0.8332, 0.5978], ["N", 0.5011, 0.3349, 0.5965], ["N", 0.672, 0.6693, 0.5966], ["N", 0.8367, 0.0003, 0.5962], ["N", 0.6722, 0.1679, 0.598], ["N", 0.8292, 0.4984, 0.5973], ["N", 0.0036, 0.8332, 0.5976], ["N", 0.9987, 0.3345, 0.5965], ["Ga", 0.1669, 0.6669, 0.5558], ["Ga", 0.3344, 0.9999, 0.5544], ["Ga", 0.1664, 0.1678, 0.5542], ["Ga", 0.3328, 0.5014, 0.5552], ["Ga", 0.4994, 0.8327, 0.5552], ["Ga", 0.5006, 0.3335, 0.554], ["Ga", 0.6681, 0.6675, 0.5542], ["Ga", 0.8335, 0.0001, 0.554], ["Ga", 0.6672, 0.1665, 0.5549], ["Ga", 0.8328, 0.4999, 0.5546], ["Ga", 0.0008, 0.8328, 0.5549], ["Ga", 0.9998, 0.3335, 0.5544], ["N", 0.0, 0.5, 0.5409], ["N", 0.1667, 0.8333, 0.5409], ["N", 0.0, 0.0, 0.5409], ["N", 0.1667, 0.3333, 0.5409], ["N", 0.3333, 0.6667, 0.5409], ["N", 0.3333, 0.1667, 0.5409], ["N", 0.5, 0.5, 0.5409], ["N", 0.6667, 0.8333, 0.5409], ["N", 0.5, 0.0, 0.5409], ["N", 0.6667, 0.3333, 0.5409], ["N", 0.8333, 0.6667, 0.5409], ["N", 0.8333, 0.1667, 0.5409], ["Ga", 0.0, 0.5, 0.4982], ["Ga", 0.1667, 0.8333, 0.4982], ["Ga", 0.0, 0.0, 0.4982], ["Ga", 0.1667, 0.3333, 0.4982], ["Ga", 0.3333, 0.6667, 0.4982], ["Ga", 0.3333, 0.1667, 0.4982], ["Ga", 0.5, 0.5, 0.4982], ["Ga", 0.6667, 0.8333, 0.4982], ["Ga", 0.5, 0.0, 0.4982], ["Ga", 0.6667, 0.3333, 0.4982], ["Ga", 0.8333, 0.6667, 0.4982], ["Ga", 0.8333, 0.1667, 0.4982], ["N", 0.1667, 0.6667, 0.4843], ["N", 0.3333, 1.0, 0.4843], ["N", 0.1667, 0.1667, 0.4843], ["N", 0.3333, 0.5, 0.4843], ["N", 0.5, 0.8333, 0.4843], ["N", 0.5, 0.3333, 0.4843], ["N", 0.6667, 0.6667, 0.4843], ["N", 0.8333, 1.0, 0.4843], ["N", 0.6667, 0.1667, 0.4843], ["N", 0.8333, 0.5, 0.4843], ["N", 0.0, 0.8333, 0.4843], ["N", 1.0, 0.3333, 0.4843], ["Ga", 0.1667, 0.6667, 0.4416], ["Ga", 0.3333, 1.0, 0.4416], ["Ga", 0.1667, 0.1667, 0.4416], ["Ga", 0.3333, 0.5, 0.4416], ["Ga", 0.5, 0.8333, 0.4416], ["Ga", 0.5, 0.3333, 0.4416], ["Ga", 0.6667, 0.6667, 0.4416], ["Ga", 0.8333, 1.0, 0.4416], ["Ga", 0.6667, 0.1667, 0.4416], ["Ga", 0.8333, 0.5, 0.4416], ["Ga", 0.0, 0.8333, 0.4416], ["Ga", 1.0, 0.3333, 0.4416], ["N", 0.0, 0.5, 0.4277], ["N", 0.1667, 0.8333, 0.4277], ["N", 0.0, 0.0, 0.4277], ["N", 0.1667, 0.3333, 0.4277], ["N", 0.3333, 0.6667, 0.4277], ["N", 0.3333, 0.1667, 0.4277], ["N", 0.5, 0.5, 0.4277], ["N", 0.6667, 0.8333, 0.4277], ["N", 0.5, 0.0, 0.4277], ["N", 0.6667, 0.3333, 0.4277], ["N", 0.8333, 0.6667, 0.4277], ["N", 0.8333, 0.1667, 0.4277], ["Ga", 0.0, 0.5, 0.385], ["Ga", 0.1667, 0.8333, 0.385], ["Ga", 0.0, 0.0, 0.385], ["Ga", 0.1667, 0.3333, 0.385], ["Ga", 0.3333, 0.6667, 0.385], ["Ga", 0.3333, 0.1667, 0.385], ["Ga", 0.5, 0.5, 0.385], ["Ga", 0.6667, 0.8333, 0.385], ["Ga", 0.5, 0.0, 0.385], ["Ga", 0.6667, 0.3333, 0.385], ["Ga", 0.8333, 0.6667, 0.385], ["Ga", 0.8333, 0.1667, 0.385], ["N", 0.1667, 0.6667, 0.3711], ["N", 0.3333, 1.0, 0.3711], ["N", 0.1667, 0.1667, 0.3711], ["N", 0.3333, 0.5, 0.3711], ["N", 0.5, 0.8333, 0.3711], ["N", 0.5, 0.3333, 0.3711], ["N", 0.6667, 0.6667, 0.3711], ["N", 0.8333, 1.0, 0.3711], ["N", 0.6667, 0.1667, 0.3711], ["N", 0.8333, 0.5, 0.3711], ["N", 0.0, 0.8333, 0.3711], ["N", 1.0, 0.3333, 0.3711], ["H", 0.3333, 1.0, 0.3489], ["H", 0.1667, 0.1667, 0.3489], ["H", 0.3333, 0.5, 0.3489], ["H", 0.5, 0.8333, 0.3489], ["H", 0.6667, 0.6667, 0.3489], ["H", 0.6667, 0.1667, 0.3489], ["H", 0.8333, 0.5, 0.3489], ["H", 0.0, 0.8333, 0.3489], ["H", 1.0, 0.3333, 0.3489], ["Ga", 0.0016, 0.4977, 0.999], ["Ga", 0.1708, 0.83, 0.9984], ["Ga", 0.007, 0.9985, 0.0005], ["Ga", 0.1672, 0.3328, 0.9971], ["Ga", 0.3432, 0.6707, 0.9965], ["Ga", 0.334, 0.1662, 0.0004], ["Ga", 0.5024, 0.504, 0.9971], ["Ga", 0.6759, 0.8328, 0.0027], ["Ga", 0.501, 0.0003, 0.0005], ["Ga", 0.6669, 0.3322, 0.0023], ["Ga", 0.835, 0.6637, 0.001], ["Ga", 0.8414, 0.1678, 0.0011], ["N", 0.1714, 0.6623, 0.0128], ["N", 0.3342, 0.0006, 0.0145], ["N", 0.1693, 0.1687, 0.0133], ["N", 0.3343, 0.4998, 0.0123], ["N", 0.5067, 0.8361, 0.0135], ["N", 0.4998, 0.3355, 0.0133], ["N", 0.6682, 0.6614, 0.0145], ["N", 0.8417, 0.0014, 0.0149], ["N", 0.6709, 0.1656, 0.0135], ["N", 0.8355, 0.4975, 0.0144], ["N", 0.002, 0.8305, 0.0139], ["N", 0.0054, 0.335, 0.014], ["Ga", 0.1677, 0.6659, 0.0555], ["Ga", 0.3328, 0.9998, 0.0566], ["Ga", 0.1669, 0.1676, 0.0563], ["Ga", 0.3333, 0.5003, 0.0552], ["Ga", 0.4997, 0.8329, 0.0563], ["Ga", 0.4993, 0.3343, 0.0563], ["Ga", 0.6662, 0.6647, 0.0568], ["Ga", 0.8349, 0.0005, 0.0571], ["Ga", 0.6671, 0.1659, 0.0567], ["Ga", 0.8346, 0.5001, 0.0569], ["Ga", 0.0008, 0.833, 0.0564], ["Ga", 0.0018, 0.3343, 0.0563], ["N", 0.0, 0.5, 0.0705], ["N", 0.1667, 0.8333, 0.0705], ["N", 0.0, 0.0, 0.0705], ["N", 0.1667, 0.3333, 0.0705], ["N", 0.3333, 0.6667, 0.0705], ["N", 0.3333, 0.1667, 0.0705], ["N", 0.5, 0.5, 0.0705], ["N", 0.6667, 0.8333, 0.0705], ["N", 0.5, 0.0, 0.0705], ["N", 0.6667, 0.3333, 0.0705], ["N", 0.8333, 0.6667, 0.0705], ["N", 0.8333, 0.1667, 0.0705], ["Ga", 0.0, 0.5, 0.1132], ["Ga", 0.1667, 0.8333, 0.1132], ["Ga", 0.0, 0.0, 0.1132], ["Ga", 0.1667, 0.3333, 0.1132], ["Ga", 0.3333, 0.6667, 0.1132], ["Ga", 0.3333, 0.1667, 0.1132], ["Ga", 0.5, 0.5, 0.1132], ["Ga", 0.6667, 0.8333, 0.1132], ["Ga", 0.5, 0.0, 0.1132], ["Ga", 0.6667, 0.3333, 0.1132], ["Ga", 0.8333, 0.6667, 0.1132], ["Ga", 0.8333, 0.1667, 0.1132], ["N", 0.1667, 0.6667, 0.1271], ["N", 0.3333, 1.0, 0.1271], ["N", 0.1667, 0.1667, 0.1271], ["N", 0.3333, 0.5, 0.1271], ["N", 0.5, 0.8333, 0.1271], ["N", 0.5, 0.3333, 0.1271], ["N", 0.6667, 0.6667, 0.1271], ["N", 0.8333, 1.0, 0.1271], ["N", 0.6667, 0.1667, 0.1271], ["N", 0.8333, 0.5, 0.1271], ["N", 0.0, 0.8333, 0.1271], ["N", 1.0, 0.3333, 0.1271], ["Ga", 0.1667, 0.6667, 0.1698], ["Ga", 0.3333, 1.0, 0.1698], ["Ga", 0.1667, 0.1667, 0.1698], ["Ga", 0.3333, 0.5, 0.1698], ["Ga", 0.5, 0.8333, 0.1698], ["Ga", 0.5, 0.3333, 0.1698], ["Ga", 0.6667, 0.6667, 0.1698], ["Ga", 0.8333, 1.0, 0.1698], ["Ga", 0.6667, 0.1667, 0.1698], ["Ga", 0.8333, 0.5, 0.1698], ["Ga", 0.0, 0.8333, 0.1698], ["Ga", 1.0, 0.3333, 0.1698], ["N", 0.0, 0.5, 0.1837], ["N", 0.1667, 0.8333, 0.1837], ["N", 0.0, 0.0, 0.1837], ["N", 0.1667, 0.3333, 0.1837], ["N", 0.3333, 0.6667, 0.1837], ["N", 0.3333, 0.1667, 0.1837], ["N", 0.5, 0.5, 0.1837], ["N", 0.6667, 0.8333, 0.1837], ["N", 0.5, 0.0, 0.1837], ["N", 0.6667, 0.3333, 0.1837], ["N", 0.8333, 0.6667, 0.1837], ["N", 0.8333, 0.1667, 0.1837], ["Ga", 0.0, 0.5, 0.2264], ["Ga", 0.1667, 0.8333, 0.2264], ["Ga", 0.0, 0.0, 0.2264], ["Ga", 0.1667, 0.3333, 0.2264], ["Ga", 0.3333, 0.6667, 0.2264], ["Ga", 0.3333, 0.1667, 0.2264], ["Ga", 0.5, 0.5, 0.2264], ["Ga", 0.6667, 0.8333, 0.2264], ["Ga", 0.5, 0.0, 0.2264], ["Ga", 0.6667, 0.3333, 0.2264], ["Ga", 0.8333, 0.6667, 0.2264], ["Ga", 0.8333, 0.1667, 0.2264], ["N", 0.1667, 0.6667, 0.2403], ["N", 0.3333, 1.0, 0.2403], ["N", 0.1667, 0.1667, 0.2403], ["N", 0.3333, 0.5, 0.2403], ["N", 0.5, 0.8333, 0.2403], ["N", 0.5, 0.3333, 0.2403], ["N", 0.6667, 0.6667, 0.2403], ["N", 0.8333, 1.0, 0.2403], ["N", 0.6667, 0.1667, 0.2403], ["N", 0.8333, 0.5, 0.2403], ["N", 0.0, 0.8333, 0.2403], ["N", 1.0, 0.3333, 0.2403], ["H", 0.3333, 1.0, 0.2626], ["H", 0.1667, 0.1667, 0.2626], ["H", 0.3333, 0.5, 0.2626], ["H", 0.5, 0.8333, 0.2626], ["H", 0.6667, 0.6667, 0.2626], ["H", 0.6667, 0.1667, 0.2626], ["H", 0.8333, 0.5, 0.2626], ["H", 0.0, 0.8333, 0.2626], ["H", 1.0, 0.3333, 0.2626], ["O", 0.5525, 0.003, 0.6517], ["Al", 0.6729, 0.6638, 0.6651], ["Al", 0.6201, 0.3349, 0.8877], ["Al", 0.2215, 0.5179, 0.8816], ["N", 0.0892, 0.4307, 0.8036], ["O", 0.183, 0.1421, 0.9027], ["O", 0.0785, 0.4509, 0.9086], ["O", 0.9062, 0.0078, 0.9128], ["Al", 0.1476, 0.1046, 0.7885], ["Al", 0.9166, 0.5795, 0.6747], ["O", 0.1445, 0.3778, 0.6495], ["O", 0.9419, 0.4395, 0.9595], ["N", 0.8626, 0.7254, 0.7452], ["O", 0.6292, 0.0923, 0.7524], ["Ga", 0.504, 0.5703, 0.8812], ["Al", 0.7679, 0.543, 0.7617], ["N", 0.6278, 0.2441, 0.8531], ["O", 0.7858, 0.2529, 0.6916], ["N", 0.3779, 0.6946, 0.9543], ["Ga", 0.0398, 0.2934, 0.8341], ["N", 0.1903, 0.972, 0.8002], ["O", 0.6488, 0.3308, 0.9612], ["Ga", 0.6991, 0.8238, 0.7215], ["O", 0.5733, 0.0786, 0.8044], ["Al", 0.9512, 0.4073, 0.7773], ["O", 0.4402, 0.8459, 0.7587], ["Al", 0.3311, 0.8355, 0.9435], ["N", 0.4895, 0.392, 0.8731], ["O", 0.7256, 0.8339, 0.964], ["Al", 0.4952, 0.1753, 0.947], ["O", 0.2469, 0.7113, 0.8098], ["N", 0.6571, 0.7131, 0.9013], ["Al", 0.9644, 0.324, 0.6707], ["O", 0.7917, 0.3196, 0.7961], ["Al", 0.2481, 0.0048, 0.8374], ["O", 0.6054, 0.9182, 0.703], ["Al", 0.6541, 0.0902, 0.9058], ["N", 0.6906, 0.8448, 0.7636], ["O", 0.1534, 0.7624, 0.7542], ["O", 0.0418, 0.9946, 0.959], ["O", 0.8292, 0.2436, 0.9117], ["Ga", 0.911, 0.4166, 0.8897], ["O", 0.9464, 0.3359, 0.7425], ["O", 0.3418, 0.1827, 0.9575], ["Ga", 0.2484, 0.4589, 0.7844], ["O", 0.6067, 0.2845, 0.6513], ["Al", 0.7985, 0.6588, 0.8936], ["Al", 0.0783, 0.575, 0.8311], ["O", 0.0655, 0.7096, 0.6947], ["O", 0.0147, 0.0075, 0.6502], ["O", 0.8597, 0.6491, 0.9604], ["Al", 0.8106, 0.9976, 0.944], ["O", 0.5084, 0.4884, 0.753], ["O", 0.1704, 0.6486, 0.8656], ["O", 0.5223, 0.301, 0.7994], ["O", 0.9589, 0.7994, 0.9097], ["Al", 0.2355, 0.7837, 0.678], ["Al", 0.042, 0.0759, 0.7192], ["Al", 0.0213, 0.9653, 0.8901], ["O", 0.7112, 0.5911, 0.7947], ["O", 0.1371, 0.9147, 0.8677], ["O", 0.3117, 0.4699, 0.7042], ["N", 0.3431, 0.6974, 0.6576], ["Al", 0.8742, 0.8646, 0.7679], ["Al", 0.4753, 0.4951, 0.7146], ["O", 0.8719, 0.1544, 0.651], ["Al", 0.8513, 0.6937, 0.8215], ["Al", 0.8955, 0.0072, 0.8289], ["Al", 0.1182, 0.3963, 0.7235], ["Al", 0.5036, 0.2937, 0.838], ["Al", 0.8568, 0.9927, 0.6654], ["O", 0.3198, 0.1899, 0.6489], ["O", 0.8766, 0.8615, 0.8073], ["O", 0.3353, 0.8156, 0.7101], ["Al", 0.1764, 0.0268, 0.6642], ["O", 0.8804, 0.1598, 0.9619], ["O", 0.2599, 0.2947, 0.7788], ["N", 0.6121, 0.6574, 0.7011], ["N", 0.646, 0.9398, 0.9241], ["O", 0.2239, 0.5386, 0.7492], ["O", 0.6762, 0.3557, 0.7497], ["Al", 0.7383, 0.9119, 0.8902], ["O", 0.9392, 0.4625, 0.6502], ["O", 0.8826, 0.9406, 0.8635], ["O", 0.3656, 0.9423, 0.8484], ["N", 0.1661, 0.3273, 0.954], ["O", 0.3361, 0.8616, 0.9069], ["N", 0.7849, 0.4821, 0.9056], ["Al", 0.4284, 0.3196, 0.7708], ["Al", 0.2426, 0.8297, 0.8762], ["Al", 0.99, 0.6756, 0.7322], ["O", 0.3813, 0.17, 0.7513], ["O", 0.4862, 0.0961, 0.7021], ["O", 0.002, 0.6741, 0.8144], ["Al", 0.1568, 0.7975, 0.7927], ["O", 0.6505, 0.0067, 0.871], ["O", 0.929, 0.5406, 0.7616], ["Al", 0.327, 0.5045, 0.9442], ["O", 0.8427, 0.1379, 0.8285], ["Ga", 0.5915, 0.6548, 0.7784], ["N", 0.9462, 0.4045, 0.8503], ["O", 0.0244, 0.0331, 0.7573], ["Al", 0.3749, 0.1602, 0.7147], ["O", 0.1924, 0.0678, 0.7023], ["O", 0.0607, 0.232, 0.7074], ["O", 0.4956, 0.5396, 0.9574], ["O", 0.423, 0.5944, 0.7978], ["O", 0.7974, 0.6452, 0.856], ["O", 0.0883, 0.4752, 0.6929], ["O", 0.3186, 0.1825, 0.8447], ["O", 0.4607, 0.3343, 0.6994], ["N", 0.2091, 0.8908, 0.652], ["Al", 0.2872, 0.2719, 0.8744], ["Al", 0.9851, 0.3211, 0.9386], ["Al", 0.3965, 0.7034, 0.824], ["N", 0.6895, 0.8343, 0.6513], ["Al", 0.534, 0.841, 0.6683], ["O", 0.3423, 0.5022, 0.9061], ["Al", 0.5759, 0.7521, 0.9386], ["O", 0.5294, 0.5013, 0.6487], ["O", 0.8761, 0.957, 0.7025], ["O", 0.0639, 0.1381, 0.8181], ["Al", 0.5469, 0.0088, 0.8409], ["Al", 0.2818, 0.7214, 0.7442], ["O", 0.5523, 0.181, 0.9111], ["N", 0.1682, 0.8163, 0.9582], ["Al", 0.5055, 0.9672, 0.7263], ["O", 0.1825, 0.3482, 0.8625], ["Al", 0.7836, 0.2685, 0.8331], ["Al", 0.5878, 0.9466, 0.7817], ["Al", 0.1786, 0.1645, 0.9423], ["Al", 0.8046, 0.3487, 0.725], ["Al", 0.4794, 0.3315, 0.6617], ["Al", 0.2491, 0.5173, 0.6739], ["O", 0.551, 0.8621, 0.8187], ["O", 0.822, 0.6465, 0.6532], ["O", 0.3884, 0.6202, 0.8574], ["O", 0.4693, 0.012, 0.9605], ["Al", 0.6196, 0.1569, 0.6744], ["Al", 0.0124, 0.8133, 0.9466], ["Al", 0.8082, 0.4754, 0.9459], ["Al", 0.621, 0.2194, 0.7787], ["O", 0.8419, 0.5084, 0.7081]]}, "structure_after_r2scan": {"lattice_angstrom": [[9.567, 5.524, 0.0], [-9.567, 5.524, 0.0], [0.0, 0.0, 45.887]], "sites_fractional": [["Ga", 0.9936, 0.498, 0.6108], ["Ga", 0.1725, 0.8395, 0.6137], ["Ga", 0.0018, 0.0005, 0.6094], ["Ga", 0.1641, 0.3384, 0.6117], ["Ga", 0.3314, 0.6716, 0.6156], ["Ga", 0.3309, 0.1667, 0.6089], ["Ga", 0.5017, 0.5034, 0.6085], ["Ga", 0.669, 0.8351, 0.6109], ["Ga", 0.5034, 0.0006, 0.6124], ["Ga", 0.6627, 0.3295, 0.6115], ["Ga", 0.8352, 0.6671, 0.6114], ["Ga", 0.8378, 0.1648, 0.6106], ["N", 0.1639, 0.6667, 0.5991], ["N", 0.3403, 0.0046, 0.597], ["N", 0.1653, 0.1713, 0.5969], ["N", 0.334, 0.5055, 0.5985], ["N", 0.4988, 0.8326, 0.5981], ["N", 0.4994, 0.3338, 0.5967], ["N", 0.6703, 0.669, 0.5968], ["N", 0.8353, 1.0, 0.5964], ["N", 0.6706, 0.1674, 0.5982], ["N", 0.8267, 0.4979, 0.5973], ["N", 0.0019, 0.8329, 0.5976], ["N", 0.997, 0.3344, 0.5965], ["Ga", 0.167, 0.6671, 0.556], ["Ga", 0.3345, 1.0, 0.5548], ["Ga", 0.1663, 0.1678, 0.5545], ["Ga", 0.3328, 0.5015, 0.5554], ["Ga", 0.499, 0.8327, 0.5555], ["Ga", 0.5002, 0.3332, 0.5543], ["Ga", 0.668, 0.6676, 0.5545], ["Ga", 0.8334, 1.0, 0.5543], ["Ga", 0.667, 0.1664, 0.5552], ["Ga", 0.8323, 0.4998, 0.5548], ["Ga", 0.0006, 0.8328, 0.555], ["Ga", 0.9995, 0.3335, 0.5545], ["N", 0.0, 0.5, 0.5409], ["N", 0.1667, 0.8333, 0.5409], ["N", 0.0, 0.0, 0.5409], ["N", 0.1667, 0.3333, 0.5409], ["N", 0.3333, 0.6667, 0.5409], ["N", 0.3333, 0.1667, 0.5409], ["N", 0.5, 0.5, 0.5409], ["N", 0.6667, 0.8333, 0.5409], ["N", 0.5, 0.0, 0.5409], ["N", 0.6667, 0.3333, 0.5409], ["N", 0.8333, 0.6667, 0.5409], ["N", 0.8333, 0.1667, 0.5409], ["Ga", 0.0, 0.5, 0.4982], ["Ga", 0.1667, 0.8333, 0.4982], ["Ga", 0.0, 0.0, 0.4982], ["Ga", 0.1667, 0.3333, 0.4982], ["Ga", 0.3333, 0.6667, 0.4982], ["Ga", 0.3333, 0.1667, 0.4982], ["Ga", 0.5, 0.5, 0.4982], ["Ga", 0.6667, 0.8333, 0.4982], ["Ga", 0.5, 0.0, 0.4982], ["Ga", 0.6667, 0.3333, 0.4982], ["Ga", 0.8333, 0.6667, 0.4982], ["Ga", 0.8333, 0.1667, 0.4982], ["N", 0.1667, 0.6667, 0.4843], ["N", 0.3333, 1.0, 0.4843], ["N", 0.1667, 0.1667, 0.4843], ["N", 0.3333, 0.5, 0.4843], ["N", 0.5, 0.8333, 0.4843], ["N", 0.5, 0.3333, 0.4843], ["N", 0.6667, 0.6667, 0.4843], ["N", 0.8333, 1.0, 0.4843], ["N", 0.6667, 0.1667, 0.4843], ["N", 0.8333, 0.5, 0.4843], ["N", 0.0, 0.8333, 0.4843], ["N", 1.0, 0.3333, 0.4843], ["Ga", 0.1667, 0.6667, 0.4416], ["Ga", 0.3333, 1.0, 0.4416], ["Ga", 0.1667, 0.1667, 0.4416], ["Ga", 0.3333, 0.5, 0.4416], ["Ga", 0.5, 0.8333, 0.4416], ["Ga", 0.5, 0.3333, 0.4416], ["Ga", 0.6667, 0.6667, 0.4416], ["Ga", 0.8333, 1.0, 0.4416], ["Ga", 0.6667, 0.1667, 0.4416], ["Ga", 0.8333, 0.5, 0.4416], ["Ga", 0.0, 0.8333, 0.4416], ["Ga", 1.0, 0.3333, 0.4416], ["N", 0.0, 0.5, 0.4277], ["N", 0.1667, 0.8333, 0.4277], ["N", 0.0, 0.0, 0.4277], ["N", 0.1667, 0.3333, 0.4277], ["N", 0.3333, 0.6667, 0.4277], ["N", 0.3333, 0.1667, 0.4277], ["N", 0.5, 0.5, 0.4277], ["N", 0.6667, 0.8333, 0.4277], ["N", 0.5, 0.0, 0.4277], ["N", 0.6667, 0.3333, 0.4277], ["N", 0.8333, 0.6667, 0.4277], ["N", 0.8333, 0.1667, 0.4277], ["Ga", 0.0, 0.5, 0.385], ["Ga", 0.1667, 0.8333, 0.385], ["Ga", 0.0, 0.0, 0.385], ["Ga", 0.1667, 0.3333, 0.385], ["Ga", 0.3333, 0.6667, 0.385], ["Ga", 0.3333, 0.1667, 0.385], ["Ga", 0.5, 0.5, 0.385], ["Ga", 0.6667, 0.8333, 0.385], ["Ga", 0.5, 0.0, 0.385], ["Ga", 0.6667, 0.3333, 0.385], ["Ga", 0.8333, 0.6667, 0.385], ["Ga", 0.8333, 0.1667, 0.385], ["N", 0.1667, 0.6667, 0.3711], ["N", 0.3333, 1.0, 0.3711], ["N", 0.1667, 0.1667, 0.3711], ["N", 0.3333, 0.5, 0.3711], ["N", 0.5, 0.8333, 0.3711], ["N", 0.5, 0.3333, 0.3711], ["N", 0.6667, 0.6667, 0.3711], ["N", 0.8333, 1.0, 0.3711], ["N", 0.6667, 0.1667, 0.3711], ["N", 0.8333, 0.5, 0.3711], ["N", 0.0, 0.8333, 0.3711], ["N", 1.0, 0.3333, 0.3711], ["H", 0.3333, 1.0, 0.3489], ["H", 0.1667, 0.1667, 0.3489], ["H", 0.3333, 0.5, 0.3489], ["H", 0.5, 0.8333, 0.3489], ["H", 0.6667, 0.6667, 0.3489], ["H", 0.6667, 0.1667, 0.3489], ["H", 0.8333, 0.5, 0.3489], ["H", 0.0, 0.8333, 0.3489], ["H", 1.0, 0.3333, 0.3489], ["Ga", 0.9977, 0.4972, 0.9992], ["Ga", 0.167, 0.8293, 0.9986], ["Ga", 0.0038, 0.9981, 0.0006], ["Ga", 0.1639, 0.3326, 0.9975], ["Ga", 0.3407, 0.6701, 0.9969], ["Ga", 0.3304, 0.1653, 0.0007], ["Ga", 0.4979, 0.5007, 0.9976], ["Ga", 0.6721, 0.8319, 0.0026], ["Ga", 0.4973, 0.9997, 0.0007], ["Ga", 0.6638, 0.3315, 0.0026], ["Ga", 0.8314, 0.663, 0.0014], ["Ga", 0.8383, 0.1676, 0.0015], ["N", 0.1686, 0.6617, 0.0129], ["N", 0.3309, 0.9999, 0.0148], ["N", 0.1664, 0.1681, 0.0136], ["N", 0.3313, 0.4994, 0.0129], ["N", 0.5042, 0.8362, 0.0138], ["N", 0.4967, 0.3336, 0.0139], ["N", 0.6647, 0.6608, 0.0145], ["N", 0.8388, 0.0007, 0.015], ["N", 0.6678, 0.1649, 0.0137], ["N", 0.8324, 0.4971, 0.0147], ["N", 0.9988, 0.8301, 0.0142], ["N", 0.0022, 0.3348, 0.0143], ["Ga", 0.1674, 0.6657, 0.0555], ["Ga", 0.3323, 0.9998, 0.0567], ["Ga", 0.1667, 0.1677, 0.0563], ["Ga", 0.3327, 0.5002, 0.0554], ["Ga", 0.4994, 0.8331, 0.0564], ["Ga", 0.4988, 0.3341, 0.0564], ["Ga", 0.6658, 0.6647, 0.0567], ["Ga", 0.8346, 0.0003, 0.0571], ["Ga", 0.6667, 0.1658, 0.0567], ["Ga", 0.8342, 0.5, 0.0569], ["Ga", 0.0004, 0.8331, 0.0565], ["Ga", 0.0016, 0.3346, 0.0564], ["N", 0.0, 0.5, 0.0705], ["N", 0.1667, 0.8333, 0.0705], ["N", 0.0, 0.0, 0.0705], ["N", 0.1667, 0.3333, 0.0705], ["N", 0.3333, 0.6667, 0.0705], ["N", 0.3333, 0.1667, 0.0705], ["N", 0.5, 0.5, 0.0705], ["N", 0.6667, 0.8333, 0.0705], ["N", 0.5, 0.0, 0.0705], ["N", 0.6667, 0.3333, 0.0705], ["N", 0.8333, 0.6667, 0.0705], ["N", 0.8333, 0.1667, 0.0705], ["Ga", 0.0, 0.5, 0.1132], ["Ga", 0.1667, 0.8333, 0.1132], ["Ga", 0.0, 0.0, 0.1132], ["Ga", 0.1667, 0.3333, 0.1132], ["Ga", 0.3333, 0.6667, 0.1132], ["Ga", 0.3333, 0.1667, 0.1132], ["Ga", 0.5, 0.5, 0.1132], ["Ga", 0.6667, 0.8333, 0.1132], ["Ga", 0.5, 0.0, 0.1132], ["Ga", 0.6667, 0.3333, 0.1132], ["Ga", 0.8333, 0.6667, 0.1132], ["Ga", 0.8333, 0.1667, 0.1132], ["N", 0.1667, 0.6667, 0.1271], ["N", 0.3333, 1.0, 0.1271], ["N", 0.1667, 0.1667, 0.1271], ["N", 0.3333, 0.5, 0.1271], ["N", 0.5, 0.8333, 0.1271], ["N", 0.5, 0.3333, 0.1271], ["N", 0.6667, 0.6667, 0.1271], ["N", 0.8333, 1.0, 0.1271], ["N", 0.6667, 0.1667, 0.1271], ["N", 0.8333, 0.5, 0.1271], ["N", 0.0, 0.8333, 0.1271], ["N", 1.0, 0.3333, 0.1271], ["Ga", 0.1667, 0.6667, 0.1698], ["Ga", 0.3333, 1.0, 0.1698], ["Ga", 0.1667, 0.1667, 0.1698], ["Ga", 0.3333, 0.5, 0.1698], ["Ga", 0.5, 0.8333, 0.1698], ["Ga", 0.5, 0.3333, 0.1698], ["Ga", 0.6667, 0.6667, 0.1698], ["Ga", 0.8333, 1.0, 0.1698], ["Ga", 0.6667, 0.1667, 0.1698], ["Ga", 0.8333, 0.5, 0.1698], ["Ga", 0.0, 0.8333, 0.1698], ["Ga", 1.0, 0.3333, 0.1698], ["N", 0.0, 0.5, 0.1837], ["N", 0.1667, 0.8333, 0.1837], ["N", 0.0, 0.0, 0.1837], ["N", 0.1667, 0.3333, 0.1837], ["N", 0.3333, 0.6667, 0.1837], ["N", 0.3333, 0.1667, 0.1837], ["N", 0.5, 0.5, 0.1837], ["N", 0.6667, 0.8333, 0.1837], ["N", 0.5, 0.0, 0.1837], ["N", 0.6667, 0.3333, 0.1837], ["N", 0.8333, 0.6667, 0.1837], ["N", 0.8333, 0.1667, 0.1837], ["Ga", 0.0, 0.5, 0.2264], ["Ga", 0.1667, 0.8333, 0.2264], ["Ga", 0.0, 0.0, 0.2264], ["Ga", 0.1667, 0.3333, 0.2264], ["Ga", 0.3333, 0.6667, 0.2264], ["Ga", 0.3333, 0.1667, 0.2264], ["Ga", 0.5, 0.5, 0.2264], ["Ga", 0.6667, 0.8333, 0.2264], ["Ga", 0.5, 0.0, 0.2264], ["Ga", 0.6667, 0.3333, 0.2264], ["Ga", 0.8333, 0.6667, 0.2264], ["Ga", 0.8333, 0.1667, 0.2264], ["N", 0.1667, 0.6667, 0.2403], ["N", 0.3333, 1.0, 0.2403], ["N", 0.1667, 0.1667, 0.2403], ["N", 0.3333, 0.5, 0.2403], ["N", 0.5, 0.8333, 0.2403], ["N", 0.5, 0.3333, 0.2403], ["N", 0.6667, 0.6667, 0.2403], ["N", 0.8333, 1.0, 0.2403], ["N", 0.6667, 0.1667, 0.2403], ["N", 0.8333, 0.5, 0.2403], ["N", 0.0, 0.8333, 0.2403], ["N", 1.0, 0.3333, 0.2403], ["H", 0.3333, 1.0, 0.2626], ["H", 0.1667, 0.1667, 0.2626], ["H", 0.3333, 0.5, 0.2626], ["H", 0.5, 0.8333, 0.2626], ["H", 0.6667, 0.6667, 0.2626], ["H", 0.6667, 0.1667, 0.2626], ["H", 0.8333, 0.5, 0.2626], ["H", 0.0, 0.8333, 0.2626], ["H", 1.0, 0.3333, 0.2626], ["O", 0.5481, 0.0, 0.6523], ["Al", 0.6707, 0.664, 0.6657], ["Al", 0.6112, 0.3359, 0.8881], ["Al", 0.2133, 0.5172, 0.882], ["N", 0.0793, 0.4288, 0.804], ["O", 0.176, 0.143, 0.9032], ["O", 0.071, 0.4511, 0.9092], ["O", 0.9002, 0.0097, 0.9136], ["Al", 0.1398, 0.1025, 0.7905], ["Al", 0.9108, 0.5815, 0.6754], ["O", 0.1386, 0.3774, 0.6494], ["O", 0.9354, 0.4392, 0.9601], ["N", 0.8548, 0.7256, 0.746], ["O", 0.6208, 0.0901, 0.7531], ["Ga", 0.4963, 0.5717, 0.8812], ["Al", 0.7586, 0.5419, 0.7619], ["N", 0.6184, 0.2429, 0.8539], ["O", 0.7799, 0.2519, 0.6915], ["N", 0.3759, 0.6942, 0.9549], ["Ga", 0.0295, 0.2924, 0.8347], ["N", 0.1825, 0.9701, 0.8017], ["O", 0.6432, 0.3292, 0.9618], ["Ga", 0.6994, 0.8231, 0.7226], ["O", 0.5667, 0.0783, 0.805], ["Al", 0.9417, 0.4066, 0.7777], ["O", 0.4335, 0.8438, 0.7594], ["Al", 0.3246, 0.833, 0.9438], ["N", 0.4813, 0.3921, 0.8737], ["O", 0.7168, 0.8353, 0.9639], ["Al", 0.4886, 0.1739, 0.9474], ["O", 0.2368, 0.7094, 0.8108], ["N", 0.6474, 0.7152, 0.9021], ["Al", 0.9517, 0.3283, 0.6695], ["O", 0.7832, 0.3196, 0.7967], ["Al", 0.2387, 0.0034, 0.8388], ["O", 0.6009, 0.9162, 0.7038], ["Al", 0.6469, 0.0932, 0.9054], ["N", 0.6836, 0.844, 0.7646], ["O", 0.147, 0.7629, 0.7554], ["O", 0.0388, 0.9946, 0.9596], ["O", 0.8211, 0.245, 0.9122], ["Ga", 0.9038, 0.4177, 0.8901], ["O", 0.9346, 0.3335, 0.7429], ["O", 0.3351, 0.1807, 0.9582], ["Ga", 0.2389, 0.4557, 0.7853], ["O", 0.6007, 0.2809, 0.6516], ["Al", 0.7883, 0.6594, 0.8944], ["Al", 0.069, 0.5729, 0.8317], ["O", 0.0603, 0.704, 0.6961], ["O", 0.011, 0.0067, 0.6506], ["O", 0.8542, 0.6479, 0.9609], ["Al", 0.8033, 0.0, 0.9441], ["O", 0.5009, 0.4871, 0.7536], ["O", 0.16, 0.6462, 0.8665], ["O", 0.5145, 0.2993, 0.7999], ["O", 0.9487, 0.7993, 0.9105], ["Al", 0.2304, 0.7816, 0.6789], ["Al", 0.0431, 0.0682, 0.7222], ["Al", 0.0131, 0.9656, 0.8909], ["O", 0.7023, 0.5898, 0.7953], ["O", 0.1297, 0.9141, 0.8694], ["O", 0.3156, 0.4813, 0.7042], ["N", 0.3376, 0.6954, 0.6583], ["Al", 0.8651, 0.8612, 0.7698], ["Al", 0.4723, 0.496, 0.715], ["O", 0.8697, 0.1553, 0.6514], ["Al", 0.8405, 0.6908, 0.8224], ["Al", 0.8848, 0.0062, 0.8298], ["Al", 0.1079, 0.3927, 0.7258], ["Al", 0.494, 0.2917, 0.8385], ["Al", 0.8546, 0.9934, 0.6664], ["O", 0.3156, 0.1872, 0.6495], ["O", 0.8633, 0.8577, 0.809], ["O", 0.3297, 0.8151, 0.7109], ["Al", 0.1714, 0.0236, 0.665], ["O", 0.8751, 0.161, 0.9623], ["O", 0.254, 0.2934, 0.7816], ["N", 0.6128, 0.6578, 0.7017], ["N", 0.6399, 0.9453, 0.9245], ["O", 0.2148, 0.5381, 0.75], ["O", 0.668, 0.3543, 0.7502], ["Al", 0.7306, 0.914, 0.8905], ["O", 0.9353, 0.467, 0.6501], ["O", 0.8741, 0.9413, 0.8646], ["O", 0.357, 0.9414, 0.8494], ["N", 0.1602, 0.3275, 0.9546], ["O", 0.3296, 0.8573, 0.9073], ["N", 0.7765, 0.4831, 0.9061], ["Al", 0.4197, 0.3184, 0.7716], ["Al", 0.2347, 0.8275, 0.8769], ["Al", 0.9852, 0.6794, 0.7337], ["O", 0.371, 0.1693, 0.7519], ["O", 0.4815, 0.0952, 0.7028], ["O", 0.9914, 0.6718, 0.8153], ["Al", 0.1475, 0.7964, 0.794], ["O", 0.6411, 0.0051, 0.8713], ["O", 0.9205, 0.5399, 0.7614], ["Al", 0.3239, 0.5025, 0.9446], ["O", 0.8322, 0.1366, 0.8295], ["Ga", 0.5819, 0.6532, 0.779], ["N", 0.9372, 0.4039, 0.8508], ["O", 0.0168, 0.0253, 0.7599], ["Al", 0.3692, 0.1585, 0.7154], ["O", 0.1873, 0.0565, 0.7031], ["O", 0.0907, 0.2361, 0.7166], ["O", 0.4842, 0.5239, 0.9584], ["O", 0.4135, 0.5931, 0.7984], ["O", 0.7846, 0.6449, 0.857], ["O", 0.0772, 0.4604, 0.6935], ["O", 0.3092, 0.1816, 0.8454], ["O", 0.4542, 0.3324, 0.6999], ["N", 0.2014, 0.8859, 0.6526], ["Al", 0.2791, 0.2727, 0.8748], ["Al", 0.9789, 0.3219, 0.9388], ["Al", 0.3877, 0.7028, 0.8243], ["N", 0.6872, 0.8346, 0.652], ["Al", 0.5294, 0.8373, 0.6696], ["O", 0.3354, 0.5037, 0.9065], ["Al", 0.569, 0.7601, 0.9377], ["O", 0.5287, 0.5001, 0.649], ["O", 0.8775, 0.9642, 0.7035], ["O", 0.0538, 0.1358, 0.8195], ["Al", 0.5381, 0.0086, 0.8414], ["Al", 0.2744, 0.721, 0.7451], ["O", 0.5438, 0.1815, 0.9115], ["N", 0.1616, 0.813, 0.9586], ["Al", 0.4999, 0.9642, 0.7271], ["O", 0.1739, 0.3484, 0.8631], ["Al", 0.7739, 0.268, 0.8337], ["Al", 0.581, 0.9459, 0.7824], ["Al", 0.1729, 0.1647, 0.9427], ["Al", 0.7954, 0.3489, 0.7251], ["Al", 0.4751, 0.3299, 0.6625], ["Al", 0.2421, 0.5129, 0.6746], ["O", 0.542, 0.8608, 0.8192], ["O", 0.8208, 0.6497, 0.6532], ["O", 0.3796, 0.6208, 0.8578], ["O", 0.4626, 0.011, 0.9611], ["Al", 0.6124, 0.1531, 0.675], ["Al", 0.0065, 0.8122, 0.9469], ["Al", 0.8013, 0.4743, 0.9461], ["Al", 0.6134, 0.2187, 0.7792], ["O", 0.8283, 0.5043, 0.7074]]}, "definitions": "The barrier for holes is the channel's valence edge less the insulator's, and that for electrons is the insulator's conduction edge less the channel's. By our own rule, the glass's valence edge passes over one filled level for every 20 anions, which in oxides usually puts it 0.2 to 0.7 eV under the highest, and with nitrogen can put it further. Its conduction edge passes over up to as many empty levels that are spread over fewer than ten atoms.", "run_times": ["r²SCAN and HSE06 on the channel's crystal (4 atoms): 11 s on 16 vCPUs (Intel Xeon).", "melt, quench and vibrations of the glass with PET-MAD, 6 runs (123 atoms): 2,858 to 3,251 s each on 4 vCPUs (AMD EPYC).", "r²SCAN relaxation of the glass in the DFT code, 6 runs (123 atoms): 129 to 983 s each on 16 vCPUs (Intel Xeon).", "levels of the glass in the DFT code, once with HSE06 and twice with dielectric-dependent PBE0, 6 runs (123 atoms): 217 to 362 s each on 16 vCPUs (Intel Xeon).", "melt and quench of the insulator on the channel with PET-MAD, 10 runs (311 atoms): 717 to 1,972 s each on 16 vCPUs (AMD EPYC, Intel Xeon).", "r²SCAN relaxation of the stack in the DFT code, 10 runs (401 atoms): 360 to 924 s each on 16 vCPUs (Intel Xeon)."]}